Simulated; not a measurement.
{"formula": "OsAs2", "space_group": "Pnnm", "property": "orbital make-up of the electronic states", "method": {"name": "r²SCAN, with Löwdin's projections of the states", "program": "our DFT code", "known_error": "In our tests on 61 crystals, our DFT code and VASP agreed within 0.05 eV on a centre and 1 point on a share nine times in ten, but another choice of orbitals often changes a share by 10 to 60% of itself, and typically moves a centre by 0.1 eV, or by 0.3 for an early metal's d and 0.7 for a metal's p."}, "notes": ["Our DFT code projects the states on free atoms' orbitals, made orthogonal by Löwdin's method, and our own script averages over energy, so counts and shares are approximate.", "A shell's centre is the mean energy of the middle 80% of its filled states, over all its element's atoms, and its marks are the means around their 10% and 90% points. Its count includes its share of the bonds, so a formally empty shell has one too.", "Energies are from the valence-band top, and states are counted down to −12 eV, or −17 for As 4s and As 4p. A shell may have gaps between its marks, so its centre is a mean and needn't be a level. Weight in a distant band can pull a mark far out, and the centre too.", "The shares of the highest filled and the lowest empty state are means over any states that are degenerate with them. Those within 0.3 eV can differ, since a flatter band nearby can outweigh that state.", "The rest of the states lies in shells that aren't named, such as most elements' outer s, or in no orbital, as between the atoms. Most metals' empty p shells aren't projected on, so their neighbours' counts and shares take in part of that weight.", "These states are calculated without spin–orbit coupling, which would split Os 5d."], "structure": {"cell": {"a": 5.42, "b": 6.208, "c": 3.041}, "sites": [["Os", "2a", 0, 0, 0], ["As", "4g", 0.171, 0.3664, 0]], "relaxed_in": "r²SCAN", "starting_structure": "a measured one from the Crystallography Open Database"}, "values": {"filled_shells": {"Os 5d": {"electrons_per_atom": 7.1, "centre_eV": -2.51, "lower_mark_eV": -5.8, "upper_mark_eV": -0.6}, "As 4s": {"electrons_per_atom": 1.6, "centre_eV": -11.08, "lower_mark_eV": -13.3, "upper_mark_eV": -5.8}, "As 4p": {"electrons_per_atom": 3.3, "centre_eV": -3.66, "lower_mark_eV": -7.5, "upper_mark_eV": -0.9}}, "shares_within_0.3_eV_of_the_valence_band_top_percent": {"Os 5d": 67, "As 4p": 30, "As 4s": 1, "the rest": 3}, "shares_within_0.3_eV_of_the_conduction_band_bottom_percent": {"Os 5d": 52, "As 4p": 40, "As 4s": 6, "the rest": 3}, "shares_of_the_highest_filled_state_percent": {"Os 5d": 68, "As 4p": 29, "the rest": 2}, "shares_of_the_lowest_empty_state_percent": {"Os 5d": 57, "As 4p": 41, "As 4s": 1, "the rest": 1}}, "ground_state": {"method": "r²SCAN", "program": "our DFT code", "energy_above_hull_meV_per_atom": 0, "magnetic_order": "none"}, "notes_on_the_results": {"notes": ["The remaining notes are on the crystal's structure and ground state.", "At its size, the gap in r²SCAN is typically 20 to 40% too narrow, by our tests, and can be under half the real one."]}, "run_times": {"this_property": ["Our DFT code, r²SCAN single point with density of states (6 atoms, 300 k-points, 1,620-point k-mesh for the density of states): 9 s on 16 vCPUs (AMD EPYC)."]}}